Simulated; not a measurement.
{"formula": "MgTi3", "space_group": "P-6m2", "property": "orbital make-up of the electronic states", "method": {"name": "r²SCAN, with Löwdin's projections of the states", "program": "our DFT code", "known_error": "In our tests on 61 crystals, our DFT code and VASP agreed within 0.05 eV on a centre and 1 point on a share nine times in ten, but another choice of orbitals often changes a share by 10 to 60% of itself, and typically moves a centre by 0.1 eV, or by 0.3 for an early metal's d and 0.7 for a metal's p."}, "notes": ["Our DFT code projects the states on free atoms' orbitals, made orthogonal by Löwdin's method, and our own script averages over energy, so counts and shares are approximate.", "A shell's centre is the mean energy of the middle 80% of its filled states, over all its element's atoms, and its marks are the means around their 10% and 90% points. Its count includes its share of the bonds, so a formally empty shell has one too.", "Energies are from the Fermi level, and states are counted down to −17 eV. A shell may have gaps between its marks, so its centre is a mean and needn't be a level. Weight in a distant band can pull a mark far out, and the centre too.", "Densities of states are of both spins, and are converged to about 5%, except beside narrow peaks and in dips. Those at the Fermi level are averaged over about 0.1 eV, so beside a steep edge they take in its tail.", "The rest of the states lies in shells that aren't named, such as most elements' outer s, or in no orbital, as between the atoms. Most metals' empty p shells aren't projected on, so their neighbours' counts and shares take in part of that weight."], "caution": "The crystal's structure or ground state is in some doubt; see the notes after the results.", "values": {"filled_shells": {"Ti 3d": {"electrons_per_atom": 3.0, "centre_eV": -1.22, "lower_mark_eV": -2.5, "upper_mark_eV": -0.3}}, "states_at_the_fermi_level_per_eV_per_atom": 0.87, "mean_states_per_eV_per_atom_in_ranges_from_the_fermi_level": {"−1.5 to 0 eV": 1.15, "−0.3 to 0 eV": 1.06, "0 to 0.3 eV": 0.82, "0 to 1.5 eV": 1.4}, "shares_at_the_fermi_level_percent": {"Ti 3d": 78, "the rest": 22}, "states_at_the_fermi_level_per_eV_per_atom_of_its_element": {"Ti 3d": 0.91}}, "structure": {"cell": {"a": 2.964, "c": 9.699}, "sites": [["Mg", "1a", 0, 0, 0], ["Ti", "1b", 0, 0, 0.5], ["Ti", "2h", "1/3", "2/3", 0.2673]], "relaxed_in": "r²SCAN", "starting_structure": "a calculated one from the Open Quantum Materials Database"}, "ground_state": {"method": "r²SCAN", "program": "our DFT code", "energy_above_hull_meV_per_atom": 103, "magnetic_order": "antiferromagnetic", "kind_of_order_is_decided_in_this_method": false}, "notes_on_the_results": {"notes": ["Within 1.5 eV of the Fermi level the density of states, per eV and atom and averaged over about 0.1 eV, is highest (1.90) at +1.20 eV. It stays above half of that from +0.28 to +1.38 eV. Within 1.5 eV of the Fermi level it is lowest (0.67) at the upper end of that range.", "The remaining notes are on the crystal's structure and ground state.", "Learned potentials relaxed some other structures of this formula and put them higher, and DFT didn't calculate them, so one may still be lower.", "The magnetic order is undecided, since the lowest states are too close to rank with confidence. DFT often gives a metal weak moments that the real one lacks, so this one's may not be real.", "In its magnetic order, a distortion strains the crystal by up to 1.7% and shifts atoms by up to 0.06 Å, which is averaged out in the structure that is given."]}, "run_times": {"this_property": ["Our DFT code, r²SCAN single point with density of states (8 atoms, 12×12×12 k-mesh, 23×23×23 k-mesh for the density of states, spin-polarised): 3.1 min on 16 vCPUs (AMD EPYC)."]}}